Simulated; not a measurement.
{"formula": "Na4CeTb3S8", "space_group": "R-3m", "property": "effective masses", "method": {"name": "r²SCAN without spin–orbit coupling or phonons, as the bare bands' conductivity masses, averaged over each edge's carriers at 300 K", "program": "Our DFT code and BoltzTraP2 26.3.1", "known_error": "We have no test on magnets or on bands as narrow as its holes', whose masses depend strongly on the functional, and whose real carriers often hop as small polarons."}, "notes": ["A carrier's mass is the harmonic mean over directions.", "The distance to the next band is the least at one k-point, among the states within 0.1 eV of the edge.", "A density-of-states mass is that of one band with both spins which would hold as many carriers.", "Real 4f levels, which are left out, can lie within the gap, and then take the place of a band edge.", "The moments are held in their order, which a real crystal may have lost at 300 K. Another order, even of nearly the same energy, can halve or double a heavy mass.", "Values are capped at 50 mₑ. A heavier mass is only rough, and the interpolation's noise can make it far too light.", "The calculated cell is nearly 4 copies of a smaller one. That folds the bands, so the next band can be the same one, brought from another wavevector.", "The remaining notes are on the crystal's structure and ground state.", "Tb is calculated as trivalent, with its 4f electrons held in the core, so their moment and levels are left out. Its PAW file is pslibrary's, regenerated with an added f projector that was set by agreement with VASP.", "r²SCAN leaves the 4f electron of trivalent Ce at the Fermi level, which can make an insulator a metal. A partly filled 4f shell has several states in r²SCAN, and a calculation can end in one that is up to 0.1 eV per atom above the lowest.", "Beside the open 4f shell of trivalent Ce, Eu or Yb, the gap in r²SCAN usually opens at the 4f levels, and was 4 to 8 times too narrow in our tests on five oxides.", "r²SCAN can choose the wrong magnetic order, or give one to a crystal that really has none."], "caution": "Some of these results are doubtful; see the notes after them.", "structure": {"cell": {"a": 8.071, "c": 19.87}, "sites": [["Na", "3a", 0, 0, 0], ["Na", "9e", 0.5, 0, 0], ["Ce", "3b", 0, 0, 0.5], ["Tb", "9d", 0.5, 0, 0.5], ["S", "6c", 0, 0, 0.2427], ["S", "18h", 0.1627, 0.8373, 0.0896]], "relaxed_in": "r²SCAN", "starting_structure": "a calculated one from the Alexandria database"}, "values": {"electron_mass_mₑ": 0.67, "electron_masses_by_direction_mₑ": {"in the ab plane": 0.62, "along c": 0.82}, "electron_density_of_states_mass_mₑ": 0.8, "effective_density_of_conduction_states_at_300_K_per_cm3": 1.8e+19, "distance_to_the_next_conduction_band_of_its_spin_eV": 0.0, "distance_to_the_conduction_bottom_of_the_other_spin_eV": 0.04, "hole_mass_mₑ": "over 50", "hole_masses_by_direction_mₑ": {"in the ab plane": "over 50", "along c": "over 50"}, "hole_density_of_states_mass_mₑ": 18, "effective_density_of_valence_states_at_300_K_per_cm3": 2e+21, "distance_to_the_next_valence_band_of_its_spin_eV": 2.04, "distance_to_the_valence_top_of_the_other_spin_eV": 2.02}, "ground_state": {"method": "r²SCAN", "program": "our DFT code", "energy_above_hull_meV_per_atom": 4, "magnetic_order_without_the_4f_moments_of_Tb": "ferromagnetic", "kind_of_order_is_decided_in_this_method": false}, "notes_on_the_results": {"notes": ["Two bands of one spin meet at the conduction bottom, to within 5 meV.", "Holes: 560 mₑ in the ab plane and 3300 along c, with a harmonic mean of 770. Their density-of-states mass, that of one band with both spins which would hold as many carriers as all their valleys do, is 18.2 mₑ. At the edge's own wavevector, the next band of its spin lies 2.15 eV lower. Among the states within 0.1 eV of the edge, that vertical distance falls to about 2.04 eV. The other spin's edge lies about 2.02 eV lower.", "The gap of these bands, 0.68 eV, is well under HSE06's, 2.77, so their edges may be other states than the real ones, or have other shapes.", "The conduction band may be cerium's 4f, which r²SCAN misplaces.", "The remaining notes are on the crystal's structure and ground state.", "The magnetic order is undecided, since the lowest states are too close to rank with confidence. The spins lie 8.1 Å or more apart and hardly couple, so they would be paramagnetic at all but the lowest temperatures."]}, "run_times": {"this_property": ["Our DFT code, r²SCAN single point with band energies, 6 runs (16 atoms, 128 k-points, spin-polarised): from 23 s (bands at 97 k-points) to 51 s (bands at 320 k-points) on 16 vCPUs, summing to 3.3 min.", "BoltzTraP2, band interpolation and Boltzmann transport (16 atoms, 7 bands, 307 irreducible k-points): 7 s on 4 vCPUs (AMD EPYC).", "Together these used 53 vCPU-minutes."]}}